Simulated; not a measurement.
{"formula": "U3Fe2C5", "space_group": "I4/mmm", "property": "electric field gradients and quadrupole couplings", "method": {"name": "r²SCAN", "program": "dft", "known_error": "In our tests on 74 crystals, none a known magnet or with a U, 83 quadrupole couplings lay typically 10% from the measured ones, but small ones can be far off, and in four salts with nearly degenerate d orbitals Fe's Mössbauer splittings were mostly 1.6 to 3 times too large."}, "notes": ["The gradients are for atoms at rest. Vzz is the tensor's principal value of largest size. A site's number counts its element's sites in the structure's order.", "Spin–orbit coupling is left out, which can move the gradients at and beside U. In our tests it moved some heavy elements' by next to nothing, and Bi's in Bi₂Se₃ by over half.", "The gradients are those of the magnetic state, whose order, uneven filling of the orbitals or slight distortion can give a site a gradient or an asymmetry that the structure's symmetry forbids. Where it makes a site's atoms differ, the largest is given.", "The remaining notes are on the crystal's structure and ground state.", "r²SCAN puts the magnetic metals Cr, Fe and Co too low in energy beside many of their compounds, so one that has been made can seem unstable, most of all where that element is among its competing phases.", "A partly filled 5f shell has several states in r²SCAN, and a calculation can end in one that is up to 0.1 eV per atom above the lowest, with another gap and another ranking of the magnetic orders. In our tests, r²SCAN's volumes for metals with moments on uranium ran from 4% too small to 7% too large. In our tests against measurement, r²SCAN bound uranium's carbides too weakly, by 0.05 to 0.3 eV per atom, and most where they have least carbon.", "DFT can miss strong correlation in the 5f bands of uranium, so the real states at the Fermi level may be quite different.", "r²SCAN can give a metal moments that are too large, or that the real one lacks, and can choose the wrong order."], "caution": "Some of these results are doubtful; see the notes after them.", "values": {"sites": {"U1": {"Vzz_1e21_V_per_m2": null}, "U2": {"Vzz_1e21_V_per_m2": null}, "Fe": {"Vzz_1e21_V_per_m2": -0.25, "asymmetry": 0.0}, "C1": {"Vzz_1e21_V_per_m2": 0.98, "asymmetry": 0.0, "Vzz_axis": "along c (towards a neighbouring U)"}, "C2": {"Vzz_1e21_V_per_m2": -0.32, "asymmetry": 0.0, "Vzz_axis": "along c (towards a neighbouring C)"}, "C3": {"Vzz_1e21_V_per_m2": -0.56, "asymmetry": 0.0, "Vzz_axis": "along c (towards a neighbouring C)"}}}, "structure": {"cell": {"a": 3.49, "c": 20.432}, "sites": [["U", "2a", 0, 0, 0], ["U", "4e", 0, 0, 0.3716], ["Fe", "4d", 0, 0.5, 0.25], ["C", "2b", 0, 0, 0.5], ["C", "4e", 0, 0, 0.1143], ["C", "4e", 0, 0, 0.1855]], "relaxed_in": "r²SCAN", "starting_structure": "a calculated one from the Open Quantum Materials Database"}, "ground_state": {"method": "r²SCAN", "program": "dft", "energy_above_hull_meV_per_atom": 43, "magnetic_order": "ferrimagnetic", "kind_of_order_is_decided_in_this_method": false}, "notes_on_the_results": {"notes": ["In 10²¹ V/m², Vzz comes out as −16.2 (asymmetry 0.00) at U1 and −5.05 (asymmetry 0.00) at U2. That isn't given as a value, since the f shell may be partly filled, and this calculation can't be relied on for which of its orbitals are filled.", "By Löwdin's projections, C1's p orbital along the axis of Vzz holds 1.01 electrons, and the two across it 1.05 each on average; C2's p orbital along the axis of Vzz holds 1.02 electrons, and the two across it 1.06 each on average; C3's p orbital along the axis of Vzz holds 1.11 electrons, and the two across it 1.13 each on average. These counts move charge from anions to cations, so they compare only between sites with like neighbours, and to about 0.03 electron. In our tests an imbalance of under 0.2 electron followed the gradient poorly.", "At Fe, a coarser mesh of k-points may change the gradient by up to a quarter, or by 0.04 × 10²¹ V/m² where it is small.", "The remaining notes are on the crystal's structure and ground state.", "The ground state's moments on uranium are the spins alone, without the orbital moments that spin–orbit coupling brings. The real moments on uranium, and their order, may be quite different, and in many such metals they vanish.", "The magnetic order is undecided, since the lowest states are too close to rank with confidence."]}, "run_times": {"this_property": ["r²SCAN single point with electric field gradients, 2 runs (10 atoms, spin-polarised): 74 s (1,600 k-points) and 2.7 min (3,125 k-points) on 16 vCPUs (AMD EPYC).", "r²SCAN single point (10 atoms, 800 k-points, spin-polarised): 34 s on 16 vCPUs (AMD EPYC).", "Together these used 72 vCPU-minutes."]}}